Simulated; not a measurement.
{"formula": "NbO(AsO4)", "space_group": "Pnma", "property": "relaxed structure and formation energy", "method": {"name": "r²SCAN", "program": "dft", "known_error": "On oxides and halides in our tests, it missed measured formation enthalpies by 0.07 eV per atom and volumes by 1% on average. Its competing phases and elements may have used any of our builds. Put on one zero, their energies agreed within 0.13 meV per atom in nine of ten, but about one magnetic run in fifty ended in another state."}, "notes": ["A learned potential took the relaxation's first steps, and DFT finished it. No distortion of lower symmetry was looked for, except any that an order of spins or orbitals brings, so the crystal may be unstable against one.", "The hull is built from a list of measured and predicted phases of these elements, in the same method. Most of those were relaxed by a learned potential and then loosely by DFT, which in a few left the potential's cell as it was.", "In our tests the cohesive energies of 22 transition metals missed by 0.4 eV per atom on average, and a compound carries its elements' errors in proportion.", "A label such as O1 counts that element's sites, in the structure's order.", "The formation energy is relative to bcc Nb, black As (not its usual form) and O₂ molecules.", "The gap in r²SCAN is typically 20 to 30% too narrow, by our tests."], "structure": {"cell": {"a": 11.674, "b": 5.515, "c": 6.878}, "sites": [["Nb", "4c", 0.059, 0.25, 0.1605], ["As", "4c", 0.3462, 0.25, 0.9725], ["O", "4a", 0, 0, 0], ["O", "4c", 0.2049, 0.25, 0.0178], ["O", "4c", 0.4137, 0.25, 0.1874], ["O", "8d", 0.1223, 0.0003, 0.3482]], "relaxed_in": "r²SCAN", "before_relaxation": {"source": "a calculated one from the Alexandria database", "space_group": "Pnma", "cell": {"a": 11.856, "b": 5.598, "c": 6.989}, "sites": [["Nb", "4c", 0.0591, 0.25, 0.1606], ["As", "4c", 0.3464, 0.25, 0.9725], ["O", "4a", 0, 0, 0], ["O", "4c", 0.2045, 0.25, 0.0174], ["O", "4c", 0.4136, 0.25, 0.1887], ["O", "8d", 0.1228, 0.0016, 0.3481]]}}, "values": {"formation_energy_eV_per_atom": -2.101, "energy_above_hull_meV_per_atom": 10, "cohesive_energy_eV_per_atom": 5.46, "band_gap_eV": 2.96, "gap_is_direct": true, "least_direct_gap_eV": 2.96, "density_g_per_cm3": 3.72, "volume_Å3_per_atom": 15.82, "magnetic_order": "none", "dimensions_of_bonding": 3, "is_polar": false, "nearest_neighbours_Å": {"As–O": 1.66, "Nb–O": 1.9}, "neighbours": {"Nb": "6 O at 1.90 to 2.03 Å [NbO₆ octahedron, angles 86 to 93°]", "As": "4 O (2 at 1.66 and 2 at 1.68 Å) [AsO₄ tetrahedron]", "O1": "2 Nb at 1.90 Å (180° apart)", "O2": "1 As at 1.68 Å and 1 Nb at 1.97 Å (As–O–Nb 161°)", "O3": "1 As at 1.68 Å and 1 Nb at 1.99 Å (As–O–Nb 150°)", "O4": "1 As at 1.66 Å and 1 Nb at 2.03 Å (As–O–Nb 166°)"}, "shortest_distances_of_other_pairs_Å": {"Nb–Nb": 3.79}, "lowest_mixture_of_other_formulas": [{"formula": "Nb9O21(AsO4)", "space_group": "C2", "share_of_atoms": 0.556, "formation_energy_eV_per_atom": -2.746, "structure_is_from": "the Materials Project"}, {"formula": "As2O5", "space_group": "P2_12_12_1", "share_of_atoms": 0.444, "formation_energy_eV_per_atom": -1.209, "structure_is_from": "the Materials Project"}], "energy_above_that_mixture_meV_per_atom": -38}, "notes_on_the_results": {"notes": ["Through its 6 O, Nb shares corners with 2 Nb (Nb–O–Nb 180°) and 4 As. Through its 4 O, As shares corners with 4 Nb.", "The crystal lies 10 meV per atom above another structure of this formula, one from OQMD in space group P4/n. That structure has a formation energy of −2.112 eV per atom and 12.6 Å³ per atom, and is listed with 14 atoms in its primitive cell. On its own mesh of k-points, that structure's gap is 3.7 eV in r²SCAN.", "The relaxed crystal is itself among the listed phases, one built by analogy with a form of NbPO₅.", "No moments survive from a start with parallel spins.", "The band gap is direct, at Γ. The valence bands are as high at the zone-boundary point k = (0.5, 0, 0.5), to within 0.01 eV. Here k is in the reciprocal axes of the conventional cell."]}, "run_times": {"relaxation_and_ground_state": ["The learned potential PET-MAD, first guess at the structure, which DFT may not use (28 atoms): 15 s on 4 vCPUs (AMD EPYC).", "r²SCAN single point (28 atoms, 24 k-points, spin-polarised): 25 s on 4 vCPUs (Intel Xeon).", "r²SCAN single point (28 atoms, 80 k-points): 9 s on 16 vCPUs (AMD EPYC).", "r²SCAN relaxation (28 atoms, 24 k-points, 6 steps): 12 s on 16 vCPUs (AMD EPYC).", "r²SCAN single point with band energies, 2 runs (28 atoms, 24 k-points): 6 s (bands at 21 k-points) and 11 s (bands at 60 k-points) on 16 vCPUs (AMD EPYC).", "Together these used 13 vCPU-minutes."]}}